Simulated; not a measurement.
{"formula": "Na2Co(PO4)F", "space_group": "Pbcn", "property": "a calculation that gave no result", "of": {"calculation": "magnetocrystalline anisotropy", "settings": {"functional": "r2SCAN", "self-consistent": false}}, "method": {"name": "magnetocrystalline anisotropy, for the crystal as relaxed in r²SCAN+U (U = 2.3 eV on Co)", "program": "dft"}, "notes": ["The remaining notes are on the crystal's structure and ground state.", "In our tests on oxides, the gap in r²SCAN with a U missed measured ones by 0.5 eV on average, and was about as often too wide as too narrow.", "r²SCAN+U can choose the wrong magnetic order, or give one to a crystal that really has none."], "caution": "The crystal's structure or ground state is in some doubt; see the notes after the results.", "structure": {"cell": {"a": 5.213, "b": 13.775, "c": 11.662}, "sites": [["Na", "8d", 0.2361, 0.2442, 0.1718], ["Na", "8d", 0.244, 0.3762, 0.9156], ["Co", "8d", 0.22, 0.4886, 0.673], ["P", "8d", 0.2052, 0.1187, 0.9118], ["O", "8d", 0.0891, 0.1052, 0.6055], ["O", "8d", 0.1572, 0.4649, 0.3468], ["O", "8d", 0.2089, 0.2829, 0.3667], ["O", "8d", 0.232, 0.3891, 0.5409], ["F", "4c", 0, 0.0965, 0.25], ["F", "4c", 0, 0.6265, 0.25]], "relaxed_in": "r²SCAN+U (U = 2.3 eV on Co)", "starting_structure": "a measured one from the Crystallography Open Database"}, "ground_state": {"method": "r²SCAN+U", "program": "dft", "energy_above_hull_meV_per_atom": 0, "magnetic_order": "antiferromagnetic", "kind_of_order_is_decided_in_this_method": false}, "notes_on_the_results": {"notes": ["The anisotropy is not settled, since the spins' response to spin–orbit coupling comes out unstable. An unstable response may be the method's fault, or the calculated collinear order may be no minimum.", "The remaining notes are on the crystal's structure and ground state.", "The magnetic order is undecided, since the lowest states are too close to rank with confidence.", "The gap depends on the order: in r²SCAN+U and on the same k-points, another state, with a net moment of 1.5 μB per formula unit, has a gap that is 0.07 eV narrower."]}, "run_times": {"this_calculation": ["r²SCAN single point with force-theorem magnetic anisotropy, stopped by an error, 3 runs (72 atoms, 12 k-points, spin-polarised): 17 to 57 min each on 16 vCPUs (Intel Xeon), summing to 2.1 h."]}}